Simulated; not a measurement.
{"formula": "C12H15CuN3O5", "space_group": "P-1", "property": "Bader charges", "method": {"name": "r²SCAN+rVV10, with Bader's analysis of the density", "program": "our DFT code", "known_error": "In our tests on over 100 crystals, our DFT code's and VASP's mean charges of an element differed by 0.01 e in the median, and by about 0.3 e at most, in perchlorates, where our DFT code's match a calculation with all the electrons."}, "notes": ["Sites are numbered by element in the order of the structure's list, and are given only where an element's atoms differ by 0.05 e or more.", "A Bader charge is not an oxidation state: in a salt it's usually smaller, and in an alloy it also counts how the atoms share the space.", "Our own script averages the atoms' charges, and gives any maximum of the density on a bond between two like atoms of a non-metal or metalloid to those atoms.", "The remaining notes are on the crystal's structure and ground state.", "r²SCAN binds monovalent Cu in oxides too weakly against divalent Cu and the metal, by about 0.1 eV for each Cu atom in our test against measurement. So it makes Cu₂O unstable against CuO and Cu, though the real one is stable.", "Without a U, the gap in r²SCAN+rVV10 of a compound with moments on an open d shell can be several times too narrow.", "r²SCAN+rVV10 can choose the wrong magnetic order, or give one to a crystal that really has none."], "values": {"mean_charges_e": {"N": -1.34, "H": 0.14, "Cu": 1.19, "C": 0.57, "O": -1.23}, "charges_of_unlike_sites_e": {"H1": 0.11, "H2": 0.08, "H3": 0.09, "H4": 0.07, "H5": 0.49, "H6": 0.04, "H7": 0.05, "H8": 0.06, "H9": 0.04, "H10": 0.1, "H11": 0.12, "H12": 0.1, "H13": 0.51, "H14": 0.15, "H15": 0.1, "C1": 0.54, "C2": -0.03, "C3": -0.04, "C4": -0.01, "C5": 0.97, "C6": 0.55, "C7": -0.04, "C8": -0.04, "C9": 1.56, "C10": 1.67, "C11": 0.05, "C12": 1.68}, "mean_basin_volumes_Å3": {"N": 17.8, "H": 5.8, "Cu": 9.1, "C": 9.2, "O": 15.8}}, "structure": {"cell": {"a": 7.025, "b": 7.889, "c": 13.331, "alpha": 89.6, "beta": 94.96, "gamma": 97.57}, "sites": [["N", "2i", 0.0313, 0.2085, 0.0692], ["N", "2i", 0.1679, 0.8045, 0.3198], ["N", "2i", 0.2685, 0.5474, 0.9456], ["H", "2i", 0.034, 0.0704, 0.6197], ["H", "2i", 0.0537, 0.364, 0.4868], ["H", "2i", 0.1027, 0.5356, 0.1223], ["H", "2i", 0.0237, 0.767, 0.6882], ["H", "2i", 0.156, 0.615, 0.9309], ["H", "2i", 0.2486, 0.4897, 0.5597], ["H", "2i", 0.2125, 0.8227, 0.7858], ["H", "2i", 0.2432, 0.4844, 0.4276], ["H", "2i", 0.2036, 0.633, 0.7139], ["H", "2i", 0.2934, 0.9148, 0.0757], ["H", "2i", 0.3025, 0.1846, 0.7474], ["H", "2i", 0.3525, 0.6691, 0.251], ["H", "2i", 0.3783, 0.5947, 0.998], ["H", "2i", 0.3847, 0.0526, 0.1788], ["H", "2i", 0.4423, 0.1098, 0.0542], ["Cu", "2i", 0.3829, 0.9298, 0.4306], ["C", "2i", 0.0116, 0.1567, 0.6793], ["C", "2i", 0.0644, 0.6225, 0.1775], ["C", "2i", 0.1217, 0.3343, 0.8226], ["C", "2i", 0.1598, 0.2211, 0.7496], ["C", "2i", 0.1635, 0.1361, 0.083], ["C", "2i", 0.2047, 0.6961, 0.2495], ["C", "2i", 0.2079, 0.4084, 0.4939], ["C", "2i", 0.1762, 0.7663, 0.7114], ["C", "2i", 0.2838, 0.4027, 0.8977], ["C", "2i", 0.3165, 0.2568, 0.4977], ["C", "2i", 0.3307, 0.048, 0.0993], ["C", "2i", 0.2973, 0.8582, 0.6351], ["O", "2i", 0.2568, 0.1374, 0.4353], ["O", "2i", 0.2403, 0.8314, 0.5435], ["O", "2i", 0.4258, 0.3241, 0.9122], ["O", "2i", 0.4597, 0.2584, 0.5623], ["O", "2i", 0.4483, 0.9544, 0.6675]], "relaxed_in": "r²SCAN+rVV10", "starting_structure": "a measured one from the Crystallography Open Database"}, "ground_state": {"method": "r²SCAN+rVV10", "program": "our DFT code", "energy_above_hull_meV_per_atom": 187, "magnetic_order": "antiferromagnetic"}, "notes_on_the_results": {"notes": ["The basins leave out 7% of the cell, where the density is under 0.001 electrons per bohr³.", "The remaining notes are on the crystal's structure and ground state.", "Its volume ends 6% smaller than in the measured structure from which it began. The calculation leaves out thermal and zero-point expansion."]}, "run_times": {"this_property": ["Our DFT code, r²SCAN+rVV10 single point with Bader charges (72 atoms, 60 k-points, spin-polarised): 3.6 min on 16 vCPUs (AMD EPYC)."]}}